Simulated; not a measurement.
{"formula": "CaMg2Au2Al2", "space_group": "R-3m", "property": "Mössbauer parameters", "of": {"nucleus": "197Au"}, "method": {"name": "r²SCAN", "program": "dft", "known_error": "Those of linear gold(I) were 11 to 38% too small, and those of square-planar gold(III) up to 1.9 mm/s off, most of all where the measured one is near zero."}, "notes": ["Spin–orbit coupling is left out, which can move the gradients at and beside Au. In our tests it moved some heavy elements' by next to nothing, and Bi's in Bi₂Se₃ by over half.", "The line was fitted to shifts from −1.47 to +2.45 mm/s, so one outside that range may be further off."], "values": {"sites": {"Au": {"isomer_shift_mm_per_s": null, "quadrupole_splitting_mm_per_s": 1.93, "Vzz_1e21_V_per_m2": 18.2, "asymmetry": 0, "Vzz_axis": "along c (towards a neighbouring Mg)"}}}, "structure": {"cell": {"a": 4.456, "c": 25.235}, "sites": [["Ca", "3a", 0, 0, 0], ["Mg", "6c", 0, 0, 0.1348], ["Au", "6c", 0, 0, 0.247], ["Al", "6c", 0, 0, 0.4144]], "relaxed_in": "r²SCAN", "starting_structure": "a calculated one from the Alexandria database"}, "ground_state": {"method": "r²SCAN", "program": "dft", "energy_above_hull_meV_per_atom": 27, "magnetic_order": "none"}, "notes_on_the_results": {"notes": ["The parameters are for atoms at rest. Velocities are for the γ ray of 77.3 keV. The splitting has the sign of eQVzz, for the ground level's tabulated quadrupole moment Q of +547 mb (Stone, IAEA, INDC(NDS)-0833, 2021).", "At Au the isomer shift comes out as +5.07 mm/s.", "At Au, a coarser mesh of k-points changes the quadrupole splitting by 0.10 mm/s.", "By Löwdin's projections in the DFT code, Au's d orbitals hold 9.64 electrons, and dxy + dx²−y² − (dxz + dyz)/2 − dz² is −0.06, with z along the axis of Vzz. These counts move charge from anions to cations, so they compare only between sites with like neighbours, and to about 0.03 electron. A positive imbalance makes Vzz more positive, but uneven p orbitals, which aren't counted, often outweigh it.", "The isomer shift is against a source in Pt, from the density at the nucleus by a straight line that is fitted to the measured shifts of 12 sites. It misses those by nearly a fifth of their range, so the shift isn't given as a value."]}, "run_times": {"this_property": ["r²SCAN single point with electric field gradients (7 atoms, 2,916 k-points): 55 s on 4 vCPUs (Intel Xeon).", "r²SCAN single point with electric field gradients on a coarser k-mesh as a check (7 atoms, 1,372 k-points): 37 s on 4 vCPUs (Intel Xeon).", "r²SCAN single point (7 atoms, 722 k-points): 19 s on 4 vCPUs (AMD EPYC).", "Together these used 7.4 vCPU-minutes."]}}